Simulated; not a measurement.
{"formula": "ScRuGa", "space_group": "P-62m", "property": "plasma frequency and Fermi velocity", "method": {"name": "r²SCAN", "program": "The DFT code and BoltzTraP2 26.3.1", "known_error": "In our tests on 28 metals, its plasma frequencies missed the measured ones by 13% in the median and were mostly too high, most of all in the magnets Fe and FeSn, at 1.7 and 2.6 times the measured."}, "notes": ["BoltzTraP2 interpolated the bands from 1820 irreducible k-points. The sums over the Fermi surface are at 300 K, without spin–orbit coupling. The plasma frequency is Drude's, unscreened. All electrons are taken to have one mean free path λ, which isn't calculated. Correlations that make electrons heavier are left out."], "values": {"plasma_frequency_eV": 2.97, "rms_fermi_velocity_1e5_m_per_s": 2.93, "resistivity_times_mean_free_path_1e-16_ohm_m2": 18.1, "lowest_plasma_frequency_eV": 2.91, "highest_plasma_frequency_eV": 3.09, "resistivity_times_mean_free_path_along_best_axis_1e-16_ohm_m2": 14.8, "resistivity_times_mean_free_path_along_worst_axis_1e-16_ohm_m2": 20.4}, "structure": {"cell": {"a": 7.213, "c": 3.285}, "sites": [["Sc", "3f", 0.3862, 0, 0], ["Ru", "1a", 0, 0, 0], ["Ru", "2d", "1/3", "2/3", 0.5], ["Ga", "3g", 0.7207, 0, 0.5]], "relaxed_in": "r²SCAN", "starting_structure": "a calculated one from the Open Quantum Materials Database"}, "ground_state": {"method": "r²SCAN", "program": "dft", "energy_above_hull_meV_per_atom": 64, "magnetic_order": "none"}, "notes_on_the_results": {"notes": ["The plasma frequency is 2.91 eV in the ab plane and 3.09 along c, with a root mean square of 2.97. On their own k-mesh, these sums have 0.65 states per eV and atom at the Fermi level.", "The resistivity times λ is 20.4 × 10⁻¹⁶ Ω m² in the ab plane and 14.8 along c, with a harmonic mean of 18.1.", "The remaining notes are on the crystal's structure and ground state.", "The crystal lies 64 meV per atom above another structure of this formula, one built by analogy with a form of ScRuSi, in space group P-62m too but with its atoms arranged differently."]}, "run_times": {"this_property": ["r²SCAN single point with band energies, 2 runs (9 atoms, 432 k-points): 20 s (bands at 64 k-points) and 27 s (bands at 132 k-points) on 4 vCPUs (AMD EPYC).", "r²SCAN single point with band energies, 8 runs (9 atoms, 432 k-points): from 19 s (bands at 315 k-points) to 67 s (bands at 910 k-points) on 16 vCPUs (Intel Xeon), summing to 4.9 min.", "BoltzTraP2, band interpolation and Boltzmann transport, 5 runs (9 atoms, 5 bands): from 5 s (64 irreducible k-points) to 28 s (1,820 irreducible k-points) on 4 vCPUs (AMD EPYC), summing to 53 s.", "Together these used 85 vCPU-minutes."]}}